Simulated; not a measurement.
{"formula": "BaCaF5", "space_group": "Pmmm", "property": "relaxed structure and formation energy", "method": {"name": "r²SCAN", "program": "dft", "known_error": "On oxides and halides in our tests, it missed measured formation enthalpies by 0.07 eV per atom and volumes by 1% on average. Its competing phases and elements may have used any of our builds. Put on one zero, their energies agreed within 0.13 meV per atom in nine of ten, but about one magnetic run in fifty ended in another state."}, "notes": ["A learned potential took the relaxation's first steps, and DFT finished it. No distortion of lower symmetry was looked for, except any that an order of spins or orbitals brings, so the crystal may be unstable against one.", "The hull is built from a list of measured and predicted phases of these elements, in the same method. Most of those were relaxed by a learned potential and then loosely by DFT, which in a few left the potential's cell as it was.", "The states at the Fermi level are averaged over about 0.1 eV.", "A label such as Ba1 counts that element's sites, in the structure's order.", "The formation energy is relative to bcc Ba, fcc Ca and F₂ molecules.", "Our list of phases has no other structure of this formula, so none was compared.", "r²SCAN can give a metal moments that are too large, or that the real one lacks, and can choose the wrong order."], "caution": "Some of these results are doubtful; see the notes after them.", "values": {"formation_energy_eV_per_atom": -3.556, "energy_above_hull_meV_per_atom": 63, "cohesive_energy_eV_per_atom": 4.77, "band_gap_eV": 0.0, "states_at_fermi_level_per_eV_per_atom": 0.57, "unenhanced_sommerfeld_coefficient_mJ_per_K2_per_mol_of_atoms": 1.33, "density_g_per_cm3": 4.44, "volume_Å3_per_atom": 14.56, "magnetic_order": "ferromagnetic", "kind_of_order_is_decided_in_this_method": false, "net_moment_μB_per_formula_unit": 1.0, "dimensions_of_bonding": 3, "is_polar": false, "nearest_neighbours_Å": {"F–F": 1.99, "Ca–F": 2.29, "Ba–F": 2.68}, "neighbours": {"Ba1": "12 F (4 at 2.68, 4 at 2.75 and 4 at 3.08 Å) [BaF₁₂ cuboctahedron]", "Ba2": "12 F (4 at 2.70, 4 at 2.76 and 4 at 2.90 Å) [BaF₁₂ cuboctahedron]", "Ca": "8 F (2 at 2.29, 4 at 2.37 and 2 at 2.44 Å) [distorted CaF₈ cube; 2 more F at 3.09 Å]", "F1 and F4": "2 Ca at 2.29 to 2.37 Å (110 to 118° apart) and 2 Ba at 2.68 to 2.76 Å", "F2": "1 F at 1.99 Å, 2 Ca at 2.44 Å and 2 Ba at 2.90 Å", "F3": "4 Ba (2 at 2.70 and 2 at 3.08 Å, the nearest two 97° apart)"}, "shortest_distances_of_other_pairs_Å": {"Ca–Ca": 3.75}, "lowest_mixture_of_other_formulas": [{"formula": "BaF2", "space_group": "Fm-3m", "share_of_atoms": 0.429, "formation_energy_eV_per_atom": -4.183, "structure_is_from": "the Materials Project"}, {"formula": "CaF2", "space_group": "Fm-3m", "share_of_atoms": 0.429, "formation_energy_eV_per_atom": -4.245, "structure_is_from": "the Materials Project"}, {"formula": "F2", "space_group": "C2/c", "share_of_atoms": 0.143, "formation_energy_eV_per_atom": -0.048, "structure_is_from": "the Materials Project"}], "energy_above_that_mixture_meV_per_atom": 63}, "structure": {"cell": {"a": 4.06, "b": 6.116, "c": 8.207}, "sites": [["Ba", "1a", 0, 0, 0], ["Ba", "1c", 0, 0, 0.5], ["Ca", "2t", 0.5, 0.5, 0.2287], ["F", "2o", 0.5, 0.2848, 0], ["F", "2p", 0.5, 0.3376, 0.5], ["F", "2s", 0.5, 0, 0.2823], ["F", "4u", 0, 0.3017, 0.2492]], "relaxed_in": "r²SCAN", "before_relaxation": {"source": "a calculated one from the Alexandria database", "space_group": "P4/mmm", "cell": {"a": 4.126, "c": 6.192}, "sites": [["Ba", "1a", 0, 0, 0], ["Ca", "1d", 0.5, 0.5, 0.5], ["F", "1c", 0.5, 0.5, 0], ["F", "4i", 0, 0.5, 0.3006]]}}, "notes_on_the_results": {"notes": ["The crystal's relaxation began in space group P4/mmm with 7 atoms in the primitive cell, and didn't keep that symmetry.", "Through its 12 F, each Ba shares faces with 4 Ba, edges with 8 Ca, and corners with 4 Ba. Through its 8 F, Ca shares edges with 8 Ba and 4 Ca.", "The magnetic order is undecided, since the lowest states are too close to rank with confidence.", "Its Fermi level lies about 0.2 eV below a gap of about 0.6 eV, with 1 hole between them for every 14 atoms. The crystal's carriers and moments are those of holes in its anions' p bands. A functional without exact exchange spreads such holes too far, and so can a hybrid on the same symmetric structure. A real crystal would probably trap them, on single anions or in bonds between two, and not be a magnetic metal."]}, "run_times": {"relaxation_and_ground_state": ["The learned potential PET-MAD, first guess at the structure, which DFT may not use (7 atoms): 19 s on 4 vCPUs (AMD EPYC).", "r²SCAN single point, 10 runs: from 5 s (7 atoms, 256 k-points, light settings) to 29 s (7 atoms, 1,024 k-points, spin-polarised) on 4 vCPUs (AMD EPYC), summing to 2.2 min.", "r²SCAN single point, 6 runs (spin-polarised): from 15 s (28 atoms, 64 k-points, light settings) to 35 s (28 atoms, 256 k-points) on 16 vCPUs (AMD EPYC), summing to 2.2 min.", "r²SCAN relaxation, 3 runs (spin-polarised): from 8 s (7 atoms, 384 k-points, 5 steps) to 42 s (28 atoms, 100 k-points, 11 steps) on 16 vCPUs (AMD EPYC), summing to 66 s.", "r²SCAN single point with band energies, 2 runs (14 atoms, 432 k-points, spin-polarised): 21 s (bands at 204 k-points) and 24 s (bands at 18 k-points) on 16 vCPUs (AMD EPYC).", "Together these used 76 vCPU-minutes."]}}